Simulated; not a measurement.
{"step": "CH2N* → CH2* + N*", "face": "NiAl(110)", "about": "Part of a network of reactions for the thermal atomic layer deposition of NiAl on itself. The slab was cut from the crystal at rev-vdW-DF2's lattice (a = 2.881 Å), and is 6.2 Å thick, with its lowest 50% of atoms held and Al and Ni outermost. In rev-vdW-DF2 it had the lowest surface energy of 8 endings of 5 low-index faces that aren't polar, each in its smallest cell, at chemical potentials midway between those of the film's equilibria with its two neighbouring solids. In rev-vdW-DF2's tests of this slab with Cl, CO and an adatom, a finer k-mesh than the energies' moved an energy of adsorption by up to 0.02 eV (1.2%), a wider cell (where the site was the same) by 0.01 eV (1.1%), and more held layers by 0.04 eV (2.9%), where the percentages are of those energies' mean size.", "method": "Plane-wave PAW DFT in our DFT code. rev-vdW-DF2 made the structures and vibrations, from starts that learned potentials proposed, and r²SCAN+rVV10, optB88-vdW and RPBE are single points on those structures. optB88-vdW is close kin to rev-vdW-DF2, so their agreement shows little, and RPBE has no dispersion, so it binds large fragments too weakly. A star marks what is adsorbed. Each fragment is alone in its cell on a clean face, where a film that grows is crowded and rough. Energies are electronic, with no zero-point energy unless they say so. The slab is Al32Ni32, with its lowest 32 atoms held, in a cell of 0.94 nm² by 22.5 Å, with a dipole correction. Its k-mesh is 2×2 shifted for structures and 3×3 for energies, which are extrapolated from a Gaussian smearing of 0.2 eV. Each energy had a search for lower electronic states. rev-vdW-DF2's also tested for a magnet, and the other methods have spin only where it found one. Wavenumbers are with the slab held still, so by the reduced mass the stretch of a bond to one of its atoms is too low, by up to about half where that atom is much the lighter. Reactants and products are each at their lowest found, and apart, from runs that aren't among those timed here. Atoms count as bonded within 1.22 times the sum of their covalent radii plus 0.1 Å, and hollows of different stacking aren't told apart.", "search": "The learned potential PET-MAD began 18 scans and 40 guesses with the bonds half made, and refined the lowest, which it also tried at 24 other places. Another learned potential climbed from 32 copies of the lowest tops. DFT tried 2 of the lowest paths, and a lower one may exist. Moves between sites and conformers are taken to be faster than the step. One calculator jumped between all these structures, which is the likely cause of any warning on its trajectory's energy.", "known_errors": ["Against 15 barriers of small molecules on Ru, Rh, Ir and NiAl, derived from measurements (three are those of functionals that match molecular beams, one of them RPBE), the mean absolute error was 0.41 eV (46% of the mean size) in rev-vdW-DF2, 0.50 (55%) in r²SCAN+rVV10, 0.35 (39%) in optB88-vdW and 0.16 (18%) in RPBE. On average rev-vdW-DF2 put the 7 from the gas 0.56 eV (77%) too low, the 5 splittings on the surface 0.29 eV (31%) too low and the 3 recombinations 0.28 eV (22%) too high. In rev-vdW-DF2, 29 differences between them of over 0.2 eV (0.87 on average) were 58% off, and 86% had the right sign. So rev-vdW-DF2 missed our pass mark (0.2 eV and 25%, with differences under 50% off and 85% right in sign). RPBE met it. Trends between faces are barely tested. No measured case had a halogen, a precursor or a large ligand, or was on Mo or a silicide.", "A random 162 steps were searched again on PET-MAD alone, about three times as hard and from another seed. In rev-vdW-DF2 its top was over 0.1 eV lower (about 14% of a typical barrier) in 24, and that much higher in 11. Only 10 of the lower ones were converged saddles that lead to the products, and those were at most 0.5 eV lower.", "As a test of the program alone, VASP made r²SCAN+rVV10 single points on the same structures for 1099 steps of smaller fragments without spin. Its barriers differed from our DFT code's by a mean 0.004 eV (0.6% of their mean size), and by at most 0.03."], "outcome": "The top is a saddle that was converged on DFT's forces, with a negative curvature along its mode. DFT relaxations from its two sides gave the structures before and after it. Those could stop at 0.05 eV/Å, so either may be a shelf and no true minimum.", "top_above_the_reactants_eV": {"rev-vdW-DF2": 1.83, "r²SCAN+rVV10": 1.88, "optB88-vdW": 1.84, "RPBE": 1.92, "range": "0.09 eV, 5% of their mean size (0.05 eV without RPBE)"}, "reaction_energy_eV": {"rev-vdW-DF2": 0.69, "r²SCAN+rVV10": 0.57, "optB88-vdW": 0.7, "RPBE": 0.87, "range": "0.30 eV, 42% of their mean size (0.13 eV without RPBE)", "signs": "agree"}, "rates": {"about": "By transition-state theory, at kT/h over the highest in free energy of the top and the two sides, with no tunnelling, diffusion or count of equivalent paths. Where two fragments meet, a constant is per site, and is to be multiplied by both coverages. The adsorbate's atoms vibrate harmonically on a rigid slab, with imaginary modes and those under 50 cm⁻¹ raised to that, which understates the entropy of what is loosely bound.", "°C": [200, 300, 400], "forward": {"rev-vdW-DF2_zero_point_change_to_the_top_eV": -0.12, "rev-vdW-DF2_prefactor_over_the_top_at_300_°C_per_s": "8.5e+12", "log10_rate_constant_per_s": {"rev-vdW-DF2": [-5.4, -2.1, 0.2], "r²SCAN+rVV10": [-5.9, -2.5, -0.2], "optB88-vdW": [-5.5, -2.2, 0.1], "RPBE": [-6.3, -2.9, -0.5], "range": [0.9, 0.8, 0.7], "range_without_RPBE": [0.5, 0.4, 0.4]}}, "backward": {"rev-vdW-DF2_zero_point_change_to_the_top_eV": 0.02, "rev-vdW-DF2_prefactor_over_the_top_at_300_°C_per_s": "4.4e+12", "log10_rate_constant_per_s": {"rev-vdW-DF2": [0.3, 2.4, 3.9], "r²SCAN+rVV10": [-1.5, 1.0, 2.7], "optB88-vdW": [0.2, 2.4, 3.9], "RPBE": [1.3, 3.3, 4.7], "range": [2.8, 2.3, 2.0], "range_without_RPBE": [1.8, 1.4, 1.2]}}}, "in_rev-vdW-DF2": {"apart": {"CH2N*": "C to 1 Ni; N to 2 Al and 1 Ni", "CH2*": "C to 1 Al and 2 Ni", "N*": "N to 3 Al and 2 Ni"}, "along_the_path": {"before": {"eV_against_the_top_on_the_structures_mesh": -1.84, "parting_C1–N4_Å": 1.35, "bonded": "C to 1 Ni; N to 2 Al and 1 Ni"}, "top": {"eV_against_the_top_on_the_structures_mesh": 0.0, "parting_C1–N4_Å": 2.03, "bonded": "C to 1 Al and 2 Ni; N to 2 Al and 1 Ni"}, "after": {"eV_against_the_top_on_the_structures_mesh": -0.92, "parting_C1–N4_Å": 3.06, "bonded": "C to 1 Al and 2 Ni; N to 2 Al and 3 Ni"}}, "at_the_top": {"bonds_to_the_slab_Å": {"C1–Ni(s)": [1.98, 2.26], "C1–Al(s)": [2.16], "N4–Al(s)": [1.87, 1.94], "N4–Ni(s)": [1.89]}, "own_bonds_Å": {"C1–H2": 1.1, "C1–H3": 1.12}, "bader_charge_e": -2.13, "bader_charges_e": {"C1": -0.65, "H2": 0.08, "H3": 0.02, "N4": -1.58}, "work_function_eV": {"clean": 4.89, "with_it": 4.72}, "d_band_centre_of_the_bonded_atoms_when_clean_eV": -1.53, "largest_move_of_a_slab_atom_Å": 0.19, "wavenumbers_cm-1": "421i 196 324 453 468 517 550 737 875 1347 2678 3004", "structure_Å": "C1 0.00 0.00 1.32; H2 0.08 -0.54 2.28; H3 0.00 1.09 1.61; N4 -2.01 0.11 1.05; Al(s) 1.53 -0.83 0.05; Ni(s) 0.67 1.59 -0.13; Ni(s) -0.96 -0.87 -0.17; Al(s) -2.01 1.69 0.05; Al(s) -3.50 -0.78 0.19"}}, "run_times": ["a search for a fragment's poses with the learned potential PET-MAD (68 atoms): 111 s on 16 vCPUs (AMD EPYC).", "a search for a step's saddles with the learned potential PET-MAD (68 atoms): 727 s on 16 vCPUs (AMD EPYC).", "rev-vdW-DF2 search for a saddle and its ends in our DFT code, with the learned potential PET-MAD choosing the steps (68 atoms): 556 s on 16 vCPUs (AMD EPYC).", "rev-vdW-DF2 relaxation of a slab in our DFT code (64 atoms): 23 s on 16 vCPUs (AMD EPYC).", "rev-vdW-DF2 single point on a slab in our DFT code, with a search for lower electronic states, 3 runs (64 to 68 atoms): 11 to 161 s each on 16 vCPUs (AMD EPYC).", "r²SCAN+rVV10 single point on a slab in our DFT code, with a search for lower electronic states, 2 runs (64 to 68 atoms): 71 to 132 s each on 16 vCPUs (AMD EPYC).", "optB88-vdW single point on a slab in our DFT code, with a search for lower electronic states, 2 runs (64 to 68 atoms): 18 to 45 s each on 16 vCPUs (AMD EPYC).", "RPBE single point on a slab in our DFT code, with a search for lower electronic states, 2 runs (64 to 68 atoms): 17 to 29 s each on 16 vCPUs (AMD EPYC).", "searches for saddles and their ends with a learned potential, and not DFT (68 atoms): 22 s on one shared H100.", "rev-vdW-DF2 force constants of an adsorbate by finite differences in our DFT code (68 atoms): 253 s on 16 vCPUs (AMD EPYC)."]}